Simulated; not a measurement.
{"formula": "WMo3Te2Se2S4", "space_group": "P3m1", "property": "relaxed structure and formation energy", "method": {"name": "r²SCAN+rVV10", "program": "dft", "known_error": "On layered crystals in our tests, it missed measured formation enthalpies by 0.08 eV per atom and volumes by 1.9% on average. Its competing phases and elements may have used any of our builds. Put on one zero, their energies agreed within 0.13 meV per atom in nine of ten, but about one magnetic run in fifty ended in another state."}, "notes": ["A learned potential took the relaxation's first steps, and DFT finished it. No distortion of lower symmetry was looked for, except any that an order of spins or orbitals brings, so the crystal may be unstable against one.", "The values with spin–orbit coupling rest on a further run, with no atom moved. All the others leave it out.", "The hull is built from a list of measured and predicted phases of these elements, in the same method. Most of those were relaxed by a learned potential and then loosely by DFT, which in a few left the potential's cell as it was.", "In our tests the cohesive energies of 22 transition metals missed by 0.4 eV per atom on average, and a compound carries its elements' errors in proportion.", "A label such as Mo1 counts that element's sites, in the structure's order."], "caution": "Some of these results are doubtful; see the notes after them.", "values": {"formation_energy_eV_per_atom": -0.685, "energy_above_hull_meV_per_atom": 58, "cohesive_energy_eV_per_atom": 4.78, "band_gap_eV": 0.0, "states_at_fermi_level_per_eV_per_atom": 0.06, "unenhanced_sommerfeld_coefficient_mJ_per_K2_per_mol_of_atoms": 0.14, "density_g_per_cm3": 6.87, "volume_Å3_per_atom": 20.4, "magnetic_order": "none", "formation_energy_with_spin_orbit_eV_per_atom": -0.675, "band_gap_with_spin_orbit_eV": 0.0, "states_at_fermi_level_with_spin_orbit_per_eV_per_atom": 0.06, "dimensions_of_bonding": 2, "is_polar": true, "nearest_neighbours_Å": {"Mo–S": 2.43, "W–S": 2.43, "Mo–Se": 2.52, "Mo–Te": 2.68}, "neighbours": {"W": "6 S at 2.43 Å and 6 W at 3.29 Å [WS₆ trigonal prism]", "Mo1": "6 Te at 2.68 Å and 6 Mo at 3.29 Å [MoTe₆ trigonal prism]", "Mo2": "6 Se at 2.52 Å and 6 Mo at 3.29 Å [MoSe₆ trigonal prism]", "Mo3": "6 S at 2.43 Å and 6 Mo at 3.29 Å [MoS₆ trigonal prism]", "Te1 and Te2": "3 Mo at 2.68 Å", "Se1 and Se2": "3 Mo at 2.52 Å", "S1 and S2": "3 Mo at 2.43 Å", "S3 and S4": "3 W at 2.43 Å"}, "lowest_mixture_of_other_formulas": [{"formula": "Mo3Se4S2", "space_group": "Cmcm", "share_of_atoms": 0.375, "formation_energy_eV_per_atom": -0.834, "structure_is_from": "our own calculations"}, {"formula": "MoTe2", "space_group": "P6_3/mmc", "share_of_atoms": 0.25, "formation_energy_eV_per_atom": -0.306, "structure_is_from": "the Materials Project"}, {"formula": "WS2", "space_group": "P6_3/mmc", "share_of_atoms": 0.25, "formation_energy_eV_per_atom": -0.916, "structure_is_from": "the Materials Project"}, {"formula": "MoS2", "space_group": "P6_3/mmc", "share_of_atoms": 0.125, "formation_energy_eV_per_atom": -0.991, "structure_is_from": "the Materials Project"}], "energy_above_that_mixture_meV_per_atom": 58}, "structure": {"cell": {"a": 3.286, "c": 26.181}, "sites": [["W", "1a", 0, 0, 0], ["Mo", "1a", 0, 0, 0.5088], ["Mo", "1b", "1/3", "2/3", 0.243], ["Mo", "1b", "1/3", "2/3", 0.7654], ["Te", "1b", "1/3", "2/3", 0.4363], ["Te", "1b", "1/3", "2/3", 0.5814], ["Se", "1a", 0, 0, 0.1794], ["Se", "1a", 0, 0, 0.3065], ["S", "1a", 0, 0, 0.7073], ["S", "1a", 0, 0, 0.8235], ["S", "1b", "1/3", "2/3", 0.0583], ["S", "1b", "1/3", "2/3", 0.9417]], "relaxed_in": "r²SCAN+rVV10", "before_relaxation": {"source": "a calculated one from the Alexandria database", "space_group": "P3m1", "cell": {"a": 3.306, "c": 31.428}, "sites": [["W", "1a", 0, 0, 0], ["Mo", "1a", 0, 0, 0.4678], ["Mo", "1b", "1/3", "2/3", 0.2289], ["Mo", "1b", "1/3", "2/3", 0.7021], ["Te", "1b", "1/3", "2/3", 0.4069], ["Te", "1b", "1/3", "2/3", 0.5288], ["Se", "1a", 0, 0, 0.1754], ["Se", "1a", 0, 0, 0.2823], ["S", "1a", 0, 0, 0.6535], ["S", "1a", 0, 0, 0.7507], ["S", "1b", "1/3", "2/3", 0.0488], ["S", "1b", "1/3", "2/3", 0.9512]]}}, "notes_on_the_results": {"notes": ["The states at the Fermi level are averaged over about 0.1 eV. Its bands overlap so little that this average may be what gives it most of them, so they and the Sommerfeld coefficient are only rough.", "The crystal's relaxation moved far from the starting structure.", "Through its 6 S, W shares edges with 6 W. Through its 6 Te, Mo1 shares edges with 6 Mo. Through its 6 Se, Mo2 shares edges with 6 Mo. Through its 6 S, Mo3 shares edges with 6 Mo.", "The strongest bonds, judged by their lengths, form layers, and the shortest contact between those is S–S at 3.63 Å.", "The formation energy is relative to bcc W, bcc Mo, trigonal Te, trigonal Se and orthorhombic S₈.", "No lower state came from starting with parallel or opposed spins.", "It has no gap, as the valence and conduction bands overlap, by at least 0.05 eV.", "With spin–orbit coupling it has no gap, as the valence and conduction bands touch. Without it there is none, as they overlap by at least 0.05 eV.", "Its bands, in r²SCAN+rVV10, touch or overlap only slightly, and that functional can close a real gap."]}, "run_times": {"relaxation_and_ground_state": ["The learned potential PET-MAD, first guess at the structure, which DFT may not use (12 atoms): 15 s on 4 vCPUs (AMD EPYC).", "r²SCAN+rVV10 single point, 4 runs (12 atoms): from 10 s (144 k-points, light settings) to 20 s (288 k-points, light settings) on 4 vCPUs (AMD EPYC), summing to 65 s.", "r²SCAN+rVV10 single point, 6 runs (spin-polarised, light settings): from 9 s (12 atoms, 144 k-points) to 50 s (24 atoms, 144 k-points) on 16 vCPUs (AMD EPYC), summing to 2.1 min.", "r²SCAN+rVV10 relaxation, 3 runs (12 atoms): from 14 s (450 k-points, 2 steps) to 22 s (81 k-points, 11 steps) on 16 vCPUs (AMD EPYC), summing to 53 s.", "r²SCAN+rVV10 single point with band energies, 3 runs (12 atoms, 225 k-points): from 13 s (bands at 53 k-points) to 52 s (bands at 388 k-points) on 16 vCPUs (AMD EPYC), summing to 83 s.", "r²SCAN+rVV10 single point with band energies (12 atoms, 225 k-points, bands at 11 k-points): 31 s on 4 vCPUs (AMD EPYC).", "r²SCAN+rVV10 single point with density of states (12 atoms, 144 k-points, 1,152-point k-mesh for the density of states): 18 s on 16 vCPUs (AMD EPYC).", "r²SCAN+rVV10+SOC single point with density of states (12 atoms, 144 k-points, 1,152-point k-mesh for the density of states): 46 s on 16 vCPUs (AMD EPYC).", "r²SCAN+rVV10+SOC single point with band energies (12 atoms, 144 k-points, bands at 12 k-points): 12 s on 16 vCPUs (AMD EPYC).", "Together these used 98 vCPU-minutes."]}}